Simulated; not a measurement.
{"material": "AlN with Sc on 37.5% of the cation sites, stress-free", "series": ["AlN with n Sc on cation sites, in a cell of 48 formula units, stress-free: the number n changes"], "method": "Plane-wave PAW DFT in our DFT code, with static nuclei, in a neutral periodic cell of 48 formula units, Al30Sc18N48. Structures were searched with the learned potential PET-MAD, which also proposed the steps, and relaxed on r²SCAN+rVV10's forces at the k-point (¼, ¼, ¼). Values in r²SCAN, PBEsol and LDA are each relaxed again in that functional, on its own lattice, and HSE06's are single points on the r²SCAN+rVV10 structures. Energies, gaps and charges are taken on four k-points that include Γ, after a search for lower electronic states, which also tries spin in the main method, and in the others if the gap is narrow. A gap is between the last filled and the first empty level there, a defect's included. The smooth cutoff is centred at 570 eV, or 510 eV in HSE06. The cell's size and c/a are free, and it keeps its hexagonal or cubic shape. The cations are in one fixed quasi-random arrangement. Coordinations are Hoppe's effective ones, with their weighted bond lengths. The layered structure is the wurtzite's own cell, relaxed with each column's mean buckling held at zero, so it needn't be a minimum. Rock salt and zinc blende have a quasi-random arrangement of their own. Two cells' levels are lined up by the mean electrostatic potential at their N atoms. There is no vibrational, surface or interface energy.", "known_errors": ["The checks against measurements give mean differences, for r²SCAN+rVV10 unless another method is named. Our marks were set beforehand. A value's is in brackets, and changes between compositions or stresses have to be within 50% of their size, with 80% going the right way.", "The lattice constant a, against AlScN and GaScN films: 0.8% off on 13 values (mark 1%); the changes are 31% off; 9 of 9 go the right way. This met our marks.", "The ratio c/a, against AlScN, AlBN, GaScN and ZnMgO films: 0.9% off on 20 values (mark 1.5%); the changes are 33% off; 12 of 12 go the right way. This met our marks.", "The HSE06 gap, against AlScN, AlBN, AlYN and ZnMgO films: 12% off on 13 values (mark 10%); the changes are 39% off; 7 of 8 go the right way. This missed our marks.", "The dopant's share past which rock salt is lower than wurtzite, against where it first appears in films: 33% off on 4 values (mark 25%). This missed our marks. It's 49% against 35 to 40% in AlScN, 37% against 58% in ZnMgO, and 19% against 30% in AlCrN.", "Other dopants weren't checked, nor the effects of vacancies or strain.", "VASP's r²SCAN+rVV10 differs by 1% on 7 energies (of 339 meV per formula unit on average).", "In undoped crystals, on 33 energies (of 350 meV per formula unit on average), the differences from the RPA are 3% for r²SCAN+rVV10, 5% for r²SCAN, 9% for PBEsol, 6% for LDA and 4% for HSE06.", "A doped cell's stress-free phases are searched twice, the second time harder. So a lower form may remain.", "Another quasi-random arrangement of the dopants changed 36 energies between phases by 5% on average, and 27 meV per formula unit at most."], "energy_over_the_wurtzite_phase_meV_per_formula_unit": {"layered hexagonal (held flat)": {"r²SCAN+rVV10": 55.7, "r²SCAN": 66.5, "PBEsol": 22.2, "LDA": 11.7, "HSE06": 54.7, "methods_agree_on_the_sign": "yes"}, "rock salt": {"r²SCAN+rVV10": 74.3, "r²SCAN": 120.5, "PBEsol": 2.8, "LDA": -21.5, "HSE06": 83.8, "methods_agree_on_the_sign": "no"}, "zinc blende": {"r²SCAN+rVV10": 108.0, "r²SCAN": 106.2, "PBEsol": 104.7, "LDA": 109.6, "HSE06": 111.3, "methods_agree_on_the_sign": "yes"}}, "lowest_of_these": {"r²SCAN+rVV10": "wurtzite", "r²SCAN": "wurtzite", "PBEsol": "wurtzite", "LDA": "rock salt", "HSE06": "wurtzite"}, "changes": {"from": "AlN, stress-free", "the layered hexagonal (held flat) phase's energy over the wurtzite phase's, in meV per formula unit": {"r²SCAN+rVV10": -161.7, "r²SCAN": -160.9, "PBEsol": -162.5, "LDA": -169.5, "HSE06": -161.2, "methods_agree_on_the_sign": "yes"}, "the rock salt phase's energy over the wurtzite phase's, in meV per formula unit": {"r²SCAN+rVV10": -226.6, "r²SCAN": -221.7, "PBEsol": -205.9, "LDA": -215.5, "HSE06": -206.6, "methods_agree_on_the_sign": "yes"}, "the zinc blende phase's energy over the wurtzite phase's, in meV per formula unit": {"r²SCAN+rVV10": 60.1, "r²SCAN": 57.9, "PBEsol": 60.2, "LDA": 64.5, "HSE06": 59.0, "methods_agree_on_the_sign": "yes"}, "the wurtzite phase's gap, in eV": {"r²SCAN+rVV10": -1.21, "r²SCAN": -1.17, "PBEsol": -0.94, "LDA": -1.32, "HSE06": -1.08, "methods_agree_on_the_sign": "yes"}, "the wurtzite phase's last filled and first empty levels, in eV": {"HSE06": [-0.02, -1.1]}}, "phases": {"wurtzite": {"search": "PET-MAD relaxed 51 starts, of which 51 kept this phase, and r²SCAN+rVV10 refined 2.", "r²SCAN+rVV10": {"a_A": 3.281, "c_A": 5.001, "c_over_a": 1.524, "mean_u": 0.3964, "least_and_most_buckling_of_a_column_A": [0.34, 0.62], "volume_per_cation_site_A3": 23.32, "by_element": {"Al": {"coordination": 4.0, "bond_A": 1.91, "bader_charge_e": 2.49}, "Sc": {"coordination": 4.0, "bond_A": 2.073, "bader_charge_e": 1.88}, "N": {"coordination": 3.8, "bond_A": 1.954, "bader_charge_e": -2.26}}}, "r²SCAN": {"a_A": 3.282, "c_A": 5.024}, "PBEsol": {"a_A": 3.289, "c_A": 4.971}, "LDA": {"a_A": 3.268, "c_A": 4.907}, "gap_eV": {"r²SCAN+rVV10": 3.68, "r²SCAN": 3.73, "PBEsol": 3.17, "LDA": 3.1, "HSE06": 4.55}}, "layered hexagonal (held flat)": {"r²SCAN+rVV10": {"a_A": 3.448, "c_A": 4.292, "c_over_a": 1.245, "mean_u": 0.5, "least_and_most_buckling_of_a_column_A": [0.0, 0.0], "volume_per_cation_site_A3": 22.1, "by_element": {"Al": {"coordination": 4.6, "bond_A": 1.983, "bader_charge_e": 2.51}, "Sc": {"coordination": 4.8, "bond_A": 2.11, "bader_charge_e": 1.88}, "N": {"coordination": 4.6, "bond_A": 2.023, "bader_charge_e": -2.27}}}, "r²SCAN": {"a_A": 3.453, "c_A": 4.299}, "PBEsol": {"a_A": 3.453, "c_A": 4.278}, "LDA": {"a_A": 3.426, "c_A": 4.238}, "gap_eV": {"r²SCAN+rVV10": 1.86, "r²SCAN": 1.88, "PBEsol": 1.46, "LDA": 1.4, "HSE06": 2.69}, "last_filled_and_first_empty_levels'_shifts_from_the_wurtzite_phase_eV": {"HSE06": [1.32, -0.55]}}, "rock salt": {"search": "PET-MAD relaxed 51 starts, of which 51 kept this phase, and r²SCAN+rVV10 refined 2.", "r²SCAN+rVV10": {"a_A": 4.233, "volume_per_cation_site_A3": 18.96, "by_element": {"Al": {"coordination": 5.9, "bond_A": 2.076, "bader_charge_e": 2.52}, "Sc": {"coordination": 5.9, "bond_A": 2.165, "bader_charge_e": 1.89}, "N": {"coordination": 5.8, "bond_A": 2.105, "bader_charge_e": -2.29}}}, "r²SCAN": {"a_A": 4.239}, "PBEsol": {"a_A": 4.23}, "LDA": {"a_A": 4.195}, "gap_eV": {"r²SCAN+rVV10": 1.56, "r²SCAN": 1.58, "PBEsol": 1.07, "LDA": 1.0, "HSE06": 2.33}, "last_filled_and_first_empty_levels'_shifts_from_the_wurtzite_phase_eV": {"HSE06": [1.16, -1.06]}}, "zinc blende": {"search": "PET-MAD relaxed 51 starts, of which 51 kept this phase, and r²SCAN+rVV10 refined 2.", "r²SCAN+rVV10": {"a_A": 4.551, "volume_per_cation_site_A3": 23.57, "by_element": {"Al": {"coordination": 4.0, "bond_A": 1.913, "bader_charge_e": 2.48}, "Sc": {"coordination": 4.0, "bond_A": 2.075, "bader_charge_e": 1.86}, "N": {"coordination": 3.8, "bond_A": 1.957, "bader_charge_e": -2.25}}}, "r²SCAN": {"a_A": 4.558}, "PBEsol": {"a_A": 4.552}, "LDA": {"a_A": 4.515}, "gap_eV": {"r²SCAN+rVV10": 3.24, "r²SCAN": 3.27, "PBEsol": 2.77, "LDA": 2.76, "HSE06": 4.03}, "last_filled_and_first_empty_levels'_shifts_from_the_wurtzite_phase_eV": {"HSE06": [-0.18, -0.7]}}}, "r²SCAN+rVV10_structure_of_the_wurtzite_phase": {"cell_A": [[9.844, 0.0, 0.0], [0.0, 11.367, 0.0], [0.0, 0.0, 10.002]], "fractional_positions": {"Al": "0.9985 0.0065 0.9984; 0.1696 0.2466 0.9980; 0.9933 0.0055 0.5068; 0.1528 0.2535 0.5064; 0.9948 0.1692 0.7546; 0.1624 0.4137 0.7549; 0.9934 0.6704 0.2590; 0.1574 0.9208 0.2560; 0.9918 0.4953 0.5103; 0.9949 0.6682 0.7460; 0.1601 0.9202 0.7507; 0.3355 0.1700 0.2622; 0.5072 0.4074 0.2601; 0.5118 0.2485 0.4998; 0.3401 0.4944 0.0080; 0.5028 0.7480 0.0021; 0.5088 0.9242 0.2564; 0.5045 0.9127 0.7500; 0.8292 0.2490 0.9973; 0.6680 0.1622 0.2591; 0.6750 0.0023 0.5054; 0.8340 0.2490 0.5087; 0.6739 0.1643 0.7479; 0.8314 0.4139 0.7514; 0.6600 0.4969 0.9986; 0.8357 0.9175 0.2583; 0.6791 0.4991 0.5066; 0.8328 0.7489 0.5063; 0.6731 0.6670 0.7558; 0.8380 0.9205 0.7466", "Sc": "0.9980 0.1620 0.2445; 0.1618 0.4132 0.2393; 0.9961 0.4977 0.9840; 0.1593 0.7557 0.0004; 0.1566 0.7533 0.4929; 0.3325 0.0000 0.0028; 0.5020 0.2532 0.0020; 0.3333 0.0022 0.4854; 0.3308 0.1652 0.7340; 0.5055 0.4171 0.7386; 0.3358 0.6691 0.2373; 0.3294 0.4910 0.4880; 0.5118 0.7513 0.4980; 0.3319 0.6665 0.7530; 0.6708 0.0008 0.9945; 0.8288 0.4144 0.2487; 0.8339 0.7562 0.9929; 0.6714 0.6654 0.2419", "N": "0.9966 0.9895 0.1883; 0.1794 0.2382 0.1873; 0.9942 0.1668 0.4541; 0.1433 0.4104 0.4468; 0.9992 0.0062 0.6959; 0.1476 0.2560 0.6960; 0.9990 0.1723 0.9495; 0.1807 0.4094 0.9508; 0.9941 0.5160 0.1899; 0.1528 0.7581 0.2143; 0.9838 0.6559 0.4512; 0.1468 0.9290 0.4422; 0.9978 0.4991 0.7075; 0.1531 0.7571 0.7055; 0.9979 0.6676 0.9316; 0.1547 0.9288 0.9399; 0.3340 0.0019 0.2225; 0.5028 0.2429 0.2149; 0.3302 0.1871 0.4575; 0.5216 0.4110 0.4532; 0.3338 0.9830 0.6980; 0.5167 0.2410 0.6891; 0.3276 0.1702 0.9403; 0.4984 0.4258 0.9443; 0.3482 0.4869 0.2045; 0.5055 0.7684 0.1938; 0.3348 0.6680 0.4481; 0.5193 0.9260 0.4438; 0.3182 0.4927 0.6944; 0.5151 0.7502 0.7044; 0.3398 0.6598 0.9713; 0.5006 0.9036 0.9390; 0.6723 0.0015 0.2051; 0.8193 0.2420 0.1863; 0.6748 0.1646 0.4499; 0.8342 0.4107 0.4595; 0.6703 0.9992 0.6984; 0.8337 0.2496 0.6986; 0.6749 0.1715 0.9349; 0.8159 0.4089 0.9429; 0.6529 0.4904 0.1874; 0.8442 0.7601 0.2008; 0.6831 0.6576 0.4485; 0.8354 0.9161 0.4521; 0.6839 0.5091 0.6953; 0.8329 0.7540 0.7003; 0.6586 0.6592 0.9499; 0.8472 0.9278 0.9330"}}, "run_times": ["one phase's search with PET-MAD, and its r²SCAN+rVV10 relaxations in our DFT code, 3 runs (96 atoms): 136 to 213 s each on 4 vCPUs (AMD EPYC).", "one phase's search with PET-MAD, and its r²SCAN+rVV10 relaxations in our DFT code, 3 runs (96 atoms): 141 to 157 s each on 8 vCPUs (AMD EPYC).", "one route's r²SCAN+rVV10 relaxations and elastic bands in our DFT code, with starts and steps from PET-MAD (96 atoms): 719 s on 4 vCPUs (AMD EPYC).", "r²SCAN+rVV10 single points in our DFT code, with a search for lower electronic states and Bader charges (96 atoms): 416 s on 16 vCPUs (AMD EPYC).", "the phases, bands and saddle relaxed again in r²SCAN, in our DFT code, with steps from PET-MAD (96 atoms): 673 s on 8 vCPUs (AMD EPYC).", "r²SCAN single points in our DFT code, with a search for lower electronic states (96 atoms): 141 s on 16 vCPUs (AMD EPYC).", "the phases, bands and saddle relaxed again in PBEsol, in our DFT code, with steps from PET-MAD (96 atoms): 484 s on 8 vCPUs (AMD EPYC).", "PBEsol single points in our DFT code, with a search for lower electronic states (96 atoms): 52 s on 16 vCPUs (AMD EPYC).", "the phases, bands and saddle relaxed again in LDA, in our DFT code, with steps from PET-MAD (96 atoms): 540 s on 8 vCPUs (AMD EPYC).", "LDA single points in our DFT code, with a search for lower electronic states (96 atoms): 31 s on 16 vCPUs (AMD EPYC).", "HSE06 single points in our DFT code, with a search for lower electronic states (96 atoms): 41 s on one H200."]}